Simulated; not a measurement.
{"formula": "C22H24Cl2Cu2F2N4O12", "space_group": "P-1", "property": "magnetic ground state among collinear orders", "method": {"name": "r²SCAN+rVV10", "program": "dft", "known_error": "On insulators without a U in our tests, it told rightly whether a magnet has a net moment or is an antiferromagnet in 124 of 135, missed measured ordered moments by 0.4 μB on average, and gave an order to 9 of 22 that really have none. Its competing phases and elements may have used any of our builds. Put on one zero, their energies agreed within 0.13 meV per atom in nine of ten, but about one magnetic run in fifty ended in another state."}, "notes": ["The moments are spins alone, and a site's is that within a sphere whose radius is about 0.4 of its atom's shortest bond.", "A label such as N1 counts that element's sites, in the structure's order.", "Without a U, the gap in r²SCAN+rVV10 of a compound with moments on an open d shell can be several times too narrow."], "caution": "Some of these results are doubtful; see the notes after them.", "values": {"magnetic_order": "antiferromagnetic", "kind_of_order_is_decided_in_this_method": true, "net_moment_μB_per_formula_unit": 0.0, "site_moments_μB": {"N1": [0.06, -0.06], "N2": [0.06, -0.06], "Cu": [0.6, -0.6]}, "list_of_orders": [{"order": "spins opposed in all of the Cu–Cu pairs at 2.87 Å, none at 7.46 Å, all at 7.53 Å and none at 8.23 Å", "energy_meV_per_magnetic_atom": -43}, {"order": "spins opposed in all of the Cu–Cu pairs at 2.87 Å, none at 7.46 Å, none at 7.53 Å and none at 8.23 Å", "energy_meV_per_magnetic_atom": -43}, {"order": "spins opposed in all of the Cu–Cu pairs at 2.87 Å, none at 7.46 Å, none at 7.53 Å and all at 8.23 Å", "energy_meV_per_magnetic_atom": -43}, {"order": "spins opposed in all of the Cu–Cu pairs at 2.87 Å, all at 7.46 Å, none at 7.53 Å and none at 8.23 Å", "energy_meV_per_magnetic_atom": -43}, {"order": "the ground state's order (spins opposed in all of the Cu–Cu pairs at 2.87 Å, all at 7.46 Å, all at 7.53 Å and all at 8.23 Å)", "energy_meV_per_magnetic_atom": -43}, {"order": "parallel spins", "energy_meV_per_magnetic_atom": 0}]}, "structure": {"cell": {"a": 7.707, "b": 8.056, "c": 10.515, "alpha": 100.87, "beta": 96.95, "gamma": 96.69}, "sites": [["N", "2i", 0.0971, 0.3075, 0.2283], ["N", "2i", 0.1976, 0.8992, 0.7669], ["H", "2i", 0.0228, 0.6951, 0.1675], ["H", "2i", 0.0686, 0.2014, 0.696], ["H", "2i", 0.0687, 0.4488, 0.4139], ["H", "2i", 0.0913, 0.5385, 0.7194], ["H", "2i", 0.0646, 0.8338, 0.5778], ["H", "2i", 0.1374, 0.7208, 0.3292], ["H", "2i", 0.1994, 0.9991, 0.3363], ["H", "2i", 0.2486, 0.7232, 0.6024], ["H", "2i", 0.316, 0.4901, 0.2909], ["H", "2i", 0.3388, 0.8208, 0.1432], ["H", "2i", 0.4449, 0.9777, 0.7277], ["H", "2i", 0.4157, 0.5025, 0.7851], ["Cu", "2i", 0.0168, 0.9038, 0.8712], ["C", "2i", 0.0128, 0.6236, 0.6759], ["C", "2i", 0.0538, 0.7793, 0.264], ["C", "2i", 0.1377, 0.7706, 0.6462], ["C", "2i", 0.2532, 0.3757, 0.2196], ["C", "2i", 0.2932, 0.1792, 0.0082], ["C", "2i", 0.348, 0.9954, 0.7947], ["C", "2i", 0.3586, 0.3131, 0.1192], ["C", "2i", 0.3649, 0.6555, 0.9635], ["C", "2i", 0.4023, 0.1306, 0.9114], ["C", "2i", 0.4248, 0.784, 0.0715], ["C", "2i", 0.4679, 0.6048, 0.8687], ["O", "2i", 0.1311, 0.102, 0.9952], ["O", "2i", 0.1471, 0.9369, 0.2487], ["O", "2i", 0.2547, 0.0834, 0.5146], ["O", "2i", 0.2962, 0.3862, 0.5648], ["O", "2i", 0.4487, 0.2377, 0.4067], ["O", "2i", 0.4737, 0.7628, 0.3681], ["Cl", "2i", 0.3828, 0.2373, 0.5297], ["F", "2i", 0.1976, 0.5738, 0.9511]], "relaxed_in": "r²SCAN+rVV10", "starting_structure": "a measured one from the Crystallography Open Database"}, "ground_state": {"method": "r²SCAN+rVV10", "program": "dft", "energy_above_hull_meV_per_atom": 488}, "notes_on_the_results": {"notes": ["By their coarse meshes of k-points, the list's energies can be several meV off.", "Some of its opposed spins lie within one molecule or ion, so they may only be paired there, with no long-range order.", "Its volume ends 7% smaller than in the measured structure from which it began. The calculation leaves out thermal and zero-point expansion.", "Spins are opposed in all of the Cu–Cu pairs at 2.91 Å. The spins form alternating (001) layers, 2.6 to 7.6 Å apart.", "This is the lowest state found from 17 collinear starts. The list's distances and energies, per Cu, are from rougher runs with fewer k-points, on the structure relaxed from parallel spins. With the two compared states relaxed and with the full k-points, this state lies 51 meV per Cu below parallel spins. The list leaves out further states, from −43 up."]}}